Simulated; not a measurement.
{"formula": "Y2Pd9Sn", "space_group": "P4/mmm", "property": "plasma frequency and Fermi velocity", "method": {"name": "r²SCAN", "program": "The DFT code and BoltzTraP2 26.3.1", "known_error": "In our tests on 28 metals, its plasma frequencies missed the measured ones by 13% in the median and were mostly too high, most of all in the magnets Fe and FeSn, at 1.7 and 2.6 times the measured."}, "notes": ["BoltzTraP2 interpolated the bands from 112 irreducible k-points. The sums over the Fermi surface are at 300 K, without spin–orbit coupling. The plasma frequency is Drude's, unscreened. All electrons are taken to have one mean free path λ, which isn't calculated. Correlations that make electrons heavier are left out."], "values": {"plasma_frequency_eV": 3.53, "rms_fermi_velocity_1e5_m_per_s": 4.96, "resistivity_times_mean_free_path_1e-16_ohm_m2": 21.0, "lowest_plasma_frequency_eV": 3.09, "highest_plasma_frequency_eV": 3.74, "resistivity_times_mean_free_path_along_best_axis_1e-16_ohm_m2": 19.3, "resistivity_times_mean_free_path_along_worst_axis_1e-16_ohm_m2": 25.3}, "structure": {"cell": {"a": 4.08, "c": 12.105}, "sites": [["Y", "2g", 0, 0, 0.3308], ["Pd", "1c", 0.5, 0.5, 0], ["Pd", "2e", 0, 0.5, 0.5], ["Pd", "2h", 0.5, 0.5, 0.3289], ["Pd", "4i", 0, 0.5, 0.1589], ["Sn", "1a", 0, 0, 0]], "relaxed_in": "r²SCAN", "starting_structure": "a calculated one from the Alexandria database"}, "ground_state": {"method": "r²SCAN", "program": "dft", "energy_above_hull_meV_per_atom": 5, "magnetic_order": "none"}, "notes_on_the_results": {"notes": ["The plasma frequency is 3.74 eV in the ab plane and 3.09 along c, with a root mean square of 3.53. On their own k-mesh, these sums have 0.33 states per eV and atom at the Fermi level.", "The resistivity times λ is 19.3 × 10⁻¹⁶ Ω m² in the ab plane and 25.3 along c, with a harmonic mean of 21.0."]}, "run_times": {"this_property": ["r²SCAN single point with band energies (12 atoms, 256 k-points, bands at 50 k-points): 26 s on 4 vCPUs (AMD EPYC).", "r²SCAN single point with band energies, 2 runs (12 atoms, 256 k-points): 10 s (bands at 112 k-points) and 29 s (bands at 320 k-points) on 16 vCPUs (AMD EPYC).", "BoltzTraP2, band interpolation and Boltzmann transport, 2 runs (12 atoms, 9 bands): 9 s (50 irreducible k-points) and 12 s (112 irreducible k-points) on 4 vCPUs (Intel Xeon).", "Together these used 14 vCPU-minutes."]}}